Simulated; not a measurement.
{"step": "SiCH3* → CH3* + Si*", "face": "C49-TiSi₂(021)", "about": "Part of a network of reactions for the thermal atomic layer deposition of TiSi2 on itself. The slab was cut from the crystal at rev-vdW-DF2's lattice (a = 3.537, b = 13.585, c = 3.572 Å), and is 8.6 Å thick, with its lowest 56% of atoms held and Si outermost. In rev-vdW-DF2 it had the lowest surface energy, by only 0.1%, of 34 endings of 9 low-index faces that aren't polar, each in its smallest cell, at chemical potentials midway between those of the film's equilibria with its two neighbouring solids. In rev-vdW-DF2's tests of this slab with Cl, CO and an adatom, a finer k-mesh than the energies' moved an energy of adsorption by up to 0.010 eV (0.7%), a wider cell (where the site was the same) by 0.01 eV (0.8%), and more held layers by 0.04 eV (3.3%), where the percentages are of those energies' mean size. By rev-vdW-DF2's static energies this ending would take up more Si even at the film's Si-poor limit, so a lone fragment here binds to a face that would probably be partly covered. The solid TiSi2 of a cycle's reactions is the usual form, against which this one's static energy is -0.015 eV an atom in rev-vdW-DF2. The film is taken to be this form of the crystal, though it may grow in another, or be amorphous.", "method": "Plane-wave PAW DFT in our DFT code. rev-vdW-DF2 made the structures and vibrations, from starts that learned potentials proposed, and r²SCAN+rVV10, optB88-vdW and RPBE are single points on those structures. optB88-vdW is close kin to rev-vdW-DF2, so their agreement shows little, and RPBE has no dispersion, so it binds large fragments too weakly. A star marks what is adsorbed. Each fragment is alone in its cell on a clean face, where a film that grows is crowded and rough. Energies are electronic, with no zero-point energy unless they say so. The slab is Ti30Si60, with its lowest 50 atoms held, in a cell of 1.36 nm² by 25 Å, with a dipole correction. Its k-mesh is 2×2 shifted for structures and 3×3 for energies, which are extrapolated from a Gaussian smearing of 0.2 eV. Each energy had a search for lower electronic states. rev-vdW-DF2's also tested for a magnet, and the other methods have spin only where it found one. Wavenumbers are with the slab held still, so by the reduced mass the stretch of a bond to one of its atoms is too low, by up to about half where that atom is much the lighter. Reactants and products are each at their lowest found, and apart, from runs that aren't among those timed here. Atoms count as bonded within 1.22 times the sum of their covalent radii plus 0.1 Å, and hollows of different stacking aren't told apart.", "search": "The learned potential PET-MAD began 18 scans and 40 guesses with the bonds half made, and refined the lowest, which it also tried at 24 other places. Another learned potential climbed from 32 copies of the lowest tops. DFT tried 2 of the lowest paths, and a lower one may exist. Moves between sites and conformers are taken to be faster than the step. One calculator jumped between all these structures, which is the likely cause of any warning on its trajectory's energy.", "known_errors": ["Against 15 barriers of small molecules on Ru, Rh, Ir and NiAl, derived from measurements (three are those of functionals that match molecular beams, one of them RPBE), the mean absolute error was 0.41 eV (46% of the mean size) in rev-vdW-DF2, 0.50 (55%) in r²SCAN+rVV10, 0.35 (39%) in optB88-vdW and 0.16 (18%) in RPBE. On average rev-vdW-DF2 put the 7 from the gas 0.56 eV (77%) too low, the 5 splittings on the surface 0.29 eV (31%) too low and the 3 recombinations 0.28 eV (22%) too high. In rev-vdW-DF2, 29 differences between them of over 0.2 eV (0.87 on average) were 58% off, and 86% had the right sign. So rev-vdW-DF2 missed our pass mark (0.2 eV and 25%, with differences under 50% off and 85% right in sign). RPBE met it. Trends between faces are barely tested. No measured case had a halogen, a precursor or a large ligand, or was on Mo or a silicide.", "A random 162 steps were searched again on PET-MAD alone, about three times as hard and from another seed. In rev-vdW-DF2 its top was over 0.1 eV lower (about 14% of a typical barrier) in 24, and that much higher in 11. Only 10 of the lower ones were converged saddles that lead to the products, and those were at most 0.5 eV lower.", "As a test of the program alone, VASP made r²SCAN+rVV10 single points on the same structures for 1099 steps of smaller fragments without spin. Its barriers differed from our DFT code's by a mean 0.004 eV (0.6% of their mean size), and by at most 0.03."], "outcome": "The top is a saddle that was converged on DFT's forces, with a negative curvature along its mode. DFT relaxations from its two sides gave the structures before and after it. Those could stop at 0.05 eV/Å, so either may be a shelf and no true minimum.", "top_above_the_reactants_eV": {"rev-vdW-DF2": 1.55, "r²SCAN+rVV10": 1.71, "optB88-vdW": 1.57, "RPBE": 1.6, "range": "0.16 eV, 10% of their mean size (0.16 eV without RPBE)"}, "reaction_energy_eV": {"rev-vdW-DF2": 0.03, "r²SCAN+rVV10": -0.02, "optB88-vdW": -0.01, "RPBE": 0.24, "range": "0.26 eV, of values near zero (0.05 eV without RPBE)", "signs": "too near zero to tell"}, "rates": {"about": "By transition-state theory, at kT/h over the highest in free energy of the top and the two sides, with no tunnelling, diffusion or count of equivalent paths. Where two fragments meet, a constant is per site, and is to be multiplied by both coverages. The adsorbate's atoms vibrate harmonically on a rigid slab, with imaginary modes and those under 50 cm⁻¹ raised to that, which understates the entropy of what is loosely bound.", "°C": [200, 300, 400], "forward": {"rev-vdW-DF2_zero_point_change_to_the_top_eV": -0.06, "rev-vdW-DF2_prefactor_over_the_top_at_300_°C_per_s": "7.5e+12", "log10_rate_constant_per_s": {"rev-vdW-DF2": [-3.1, -0.3, 1.7], "r²SCAN+rVV10": [-4.7, -1.6, 0.6], "optB88-vdW": [-3.3, -0.5, 1.5], "RPBE": [-3.6, -0.7, 1.4], "range": [1.6, 1.3, 1.1], "range_without_RPBE": [1.6, 1.3, 1.1]}}, "backward": {"rev-vdW-DF2_zero_point_change_to_the_top_eV": -0.04, "rev-vdW-DF2_prefactor_over_the_top_at_300_°C_per_s": "1.1e+13", "log10_rate_constant_per_s": {"rev-vdW-DF2": [-2.7, 0.1, 2.1], "r²SCAN+rVV10": [-5.0, -1.8, 0.5], "optB88-vdW": [-3.5, -0.6, 1.5], "RPBE": [-1.1, 1.5, 3.2], "range": [3.9, 3.3, 2.7], "range_without_RPBE": [2.3, 1.9, 1.6]}}}, "in_rev-vdW-DF2": {"apart": {"SiCH3*": "Si to 4 Si and 2 Ti", "CH3*": "C to 1 Si; H to 1 Ti", "Si*": "Si to 2 Si and 2 Ti"}, "along_the_path": {"before": {"eV_against_the_top_on_the_structures_mesh": -1.5, "parting_C1–Si5_Å": 1.9, "bonded": "Si to 4 Si and 2 Ti"}, "top": {"eV_against_the_top_on_the_structures_mesh": 0.0, "parting_C1–Si5_Å": 2.29, "bonded": "C to 1 Si; Si to 4 Si and 2 Ti"}, "after": {"eV_against_the_top_on_the_structures_mesh": -1.04, "parting_C1–Si5_Å": 3.42, "bonded": "C to 1 Si; Si to 4 Si and 2 Ti"}}, "at_the_top": {"bonds_to_the_slab_Å": {"C1–Si(s)": [2.28], "Si5–Si(s)": [2.37, 2.75, 2.75, 2.9], "Si5–Ti(s)": [2.65, 2.65]}, "own_bonds_Å": {"C1–H2": 1.11, "C1–H3": 1.1, "C1–H4": 1.1, "C1–Si5": 2.29}, "bader_charge_e": -0.4, "bader_charges_e": {"C1": -0.51, "H2": 0.04, "H3": 0.04, "H4": 0.04, "Si5": 0.0}, "work_function_eV": {"clean": 4.95, "with_it": 4.57}, "d_band_centre_of_the_bonded_atoms_when_clean_eV": 1.01, "largest_move_of_a_slab_atom_Å": 0.14, "wavenumbers_cm-1": "338i 85 109 117 209 251 322 564 683 1156 1374 1383 2899 2974 3042", "structure_Å": "C1 0.00 0.00 2.30; H2 0.70 0.85 2.42; H3 -0.93 0.30 2.80; H4 0.47 -0.86 2.80; Si5 -1.08 -1.26 0.72; Si(s) 0.42 0.46 0.11; Si(s) -1.81 -2.10 -1.96; Ti(s) -1.97 0.43 -1.12; Ti(s) 0.72 -1.91 -1.12; Si(s) -3.59 -1.57 -0.36; Si(s) -1.03 -3.79 -0.36"}}, "run_times": ["a search for a fragment's poses with the learned potential PET-MAD (95 atoms): 223 s on 16 vCPUs (Intel Xeon).", "a search for a step's saddles with the learned potential PET-MAD (95 atoms): 1,655 s on 16 vCPUs (Intel Xeon).", "rev-vdW-DF2 search for a saddle and its ends in our DFT code, with the learned potential PET-MAD choosing the steps (95 atoms): 999 s on 16 vCPUs (Intel Xeon).", "rev-vdW-DF2 relaxation of a slab in our DFT code (90 atoms): 52 s on 16 vCPUs (Intel Xeon).", "rev-vdW-DF2 single point on a slab in our DFT code, with a search for lower electronic states, 3 runs (90 to 95 atoms): 31 to 320 s each on 16 vCPUs (AMD EPYC, Intel Xeon).", "r²SCAN+rVV10 single point on a slab in our DFT code, with a search for lower electronic states, 2 runs (90 to 95 atoms): 119 to 169 s each on 16 vCPUs (AMD EPYC, Intel Xeon).", "optB88-vdW single point on a slab in our DFT code, with a search for lower electronic states, 2 runs (90 to 95 atoms): 33 to 80 s each on 16 vCPUs (AMD EPYC, Intel Xeon).", "RPBE single point on a slab in our DFT code, with a search for lower electronic states, 2 runs (90 to 95 atoms): 44 to 124 s each on 16 vCPUs (AMD EPYC, Intel Xeon).", "searches for saddles and their ends with a learned potential, and not DFT (95 atoms): 15 s on one shared H100.", "rev-vdW-DF2 force constants of an adsorbate by finite differences in our DFT code (95 atoms): 721 s on 16 vCPUs (Intel Xeon)."]}